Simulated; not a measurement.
{"material": "amorphous B₆₃Si₂₀Mg₁₇ oxide", "nominal_atomic_percent": {"B": 25.05, "Mg": 6.76, "O": 60.24, "Si": 7.95}, "how_its_cells_were_made": "The learned potential PET-MAD-S 1.6 cooled 6 melts of about 101 atoms (starting temperature 2900 to 4400 K) at 80 to 120 K/ps, with its pressure corrected to DFT's, to 45% of their starting temperature, and then to 300 K in a few ps. VASP, in r²SCAN+rVV10 without spin, then relaxed each glass's atoms and volume at 0 K. Springs kept the hot anions from pairing. So fast a quench leaves more disorder than a real glass has, and the composition may really crystallise or unmix.", "cell": "Number 5 of 6. One cell's values scatter about the glass's.", "atoms_in_the_cell": {"B": 24, "Mg": 6, "O": 58, "Si": 8}, "structure": {"method": "A learned potential's quench, last relaxed in r²SCAN+rVV10 by our DFT code.", "cubic_cell_side_angstrom": 10.607, "positions_angstrom": {"B": [[3.65, 9.8, 1.79], [3.95, 5.49, 7.71], [6.92, 0.21, 5.92], [7.19, 0.07, 1.99], [5.73, 6.9, 8.92], [4.87, 1.14, 6.22], [3.9, 1.18, 9.2], [1.63, 10.18, 6.43], [5.81, 8.59, 1.79], [3.38, 4.33, 3.28], [5.71, 1.67, 0.47], [1.23, 8.3, 9.33], [2.42, 1.22, 0.68], [4.68, 3.03, 7.61], [9.01, 5.91, 7.39], [10.27, 5.96, 4.67], [8.67, 0.72, 7.52], [0.79, 3.05, 0.42], [9.67, 8.13, 8.46], [7.31, 4.04, 4.15], [2.68, 9.87, 8.08], [7.81, 6.27, 5.4], [9.45, 10.33, 9.67], [3.98, 8.07, 3.4]], "Mg": [[1.65, 2.19, 8.35], [7.19, 8.32, 7.18], [2.35, 7.32, 5.88], [1.07, 4.91, 6.79], [5.59, 6.64, 4.36], [4.96, 9.53, 9.68]], "O": [[3.26, 9.14, 2.94], [7.95, 5.52, 6.63], [8.52, 0.23, 2.3], [0.92, 10.35, 5.3], [5.58, 10.6, 5.96], [0.41, 8.15, 8.23], [8.92, 6.53, 0.35], [5.13, 1.02, 10.0], [10.08, 0.04, 0.22], [7.7, 10.39, 7.04], [6.69, 6.15, 9.54], [1.57, 0.26, 7.64], [4.64, 9.24, 0.99], [2.55, 9.18, 6.7], [9.15, 0.71, 8.79], [5.51, 2.16, 6.9], [3.79, 2.46, 8.5], [6.72, 3.35, 3.11], [3.71, 7.34, 4.5], [2.67, 1.14, 9.94], [10.1, 5.29, 7.75], [6.65, 7.89, 0.87], [6.9, 7.4, 5.54], [2.19, 4.6, 2.73], [4.53, 4.74, 2.62], [6.49, 9.64, 2.49], [8.81, 7.34, 7.79], [9.1, 9.04, 9.32], [4.67, 4.35, 7.37], [3.62, 1.33, 5.73], [6.77, 5.24, 1.33], [3.92, 10.58, 8.32], [7.02, 5.35, 4.38], [4.52, 6.37, 8.59], [2.4, 8.99, 9.19], [9.69, 8.54, 1.75], [5.93, 8.23, 8.64], [5.16, 7.71, 2.76], [2.78, 5.82, 7.13], [6.67, 1.01, 1.13], [0.77, 3.16, 9.72], [3.1, 0.4, 1.55], [0.82, 6.28, 5.32], [1.86, 1.84, 4.02], [3.53, 3.73, 4.51], [10.31, 4.83, 3.81], [9.95, 1.62, 4.24], [0.5, 6.37, 1.94], [7.49, 0.85, 4.9], [0.49, 10.52, 2.69], [1.53, 2.09, 1.16], [1.75, 3.06, 6.48], [9.11, 1.7, 6.72], [0.07, 3.87, 1.31], [8.17, 3.4, 4.97], [9.1, 6.63, 4.85], [0.8, 7.8, 10.51], [5.37, 2.96, 0.83]], "Si": [[7.29, 6.48, 0.41], [0.6, 4.84, 2.46], [5.86, 4.07, 1.94], [8.7, 1.93, 5.15], [10.25, 7.27, 0.94], [2.65, 2.56, 5.23], [9.85, 10.13, 1.76], [0.68, 0.76, 4.04]]}}, "density": {"method": "The volume that VASP's r²SCAN+rVV10 gave after the learned potential's quench.", "known_error": "It was 4% from the measured density (root mean square) in 45 oxide glasses and dense films.", "g_per_cm3": 2.17}, "thermal_conductivity": {"method": "Calculated by the harmonic theory of Allen and Feldman, in r²SCAN+rVV10 without spin, by our plane-wave PAW DFT code. That relaxed the cell's atoms again at its volume, to 0.003 eV/Å, and found its force constants by perturbation theory, at 500 eV and Γ. They were interpolated to 4×4×4 wavevectors, with the long-ranged forces of the Born charges. A mode's diffusivity sums its couplings to the others by the heat flux, and we gave that sum's delta function a Gaussian's standard deviation of 1.9 meV, which is four spacings of the lower half of the modes. The modes have Bose–Einstein statistics, and the structure is frozen at every temperature. Anharmonicity, the long free paths of sound waves, any electrons' heat and a film's interfaces are left out.", "known_error": "It usually reads low, and it failed its check on films. For about 55 bulk oxide glasses at room temperature, it gave a median 0.8 of the measured value, and 0.65 to 1.1 for eight in ten. About a quarter of those were measured as diffusivities, which we multiplied by our own heat capacities. For 19 oxide and nitride films the median was 0.8 too, but that range was 0.5 to 1.6, and it predicted the changes between one laboratory's films no better than assuming none. In–Zn and In–Ga–Zn oxides read 0.45 to 0.75, and no oxide of Hf or Zr could be checked. Other temperatures are nearly unchecked, and the cold values can be much lower still, as Si₃N₄'s was at 100 K.", "cautions": ["Some of these results are doubtful; see the notes after them."], "at_300_k_w_per_m_k": 0.731, "along_x_y_and_z_at_300_k_w_per_m_k": [0.752, 0.718, 0.722], "by_temperature_w_per_m_k": {"100 K": 0.363, "150 K": 0.496, "200 K": 0.595, "250 K": 0.671, "300 K": 0.731, "400 K": 0.819, "500 K": 0.881, "600 K": 0.924}, "notes_on_the_results": {"cautions": ["In this cell, some interpolated modes away from Γ are imaginary, and are left out."]}}, "dielectric_response": {"method": "Perturbation theory in r²SCAN+rVV10 by our DFT code, on a shifted 2×2×2 mesh, with the ions' part from the harmonic modes at Γ. One soft mode can dominate that part in a cell.", "known_error": "These weren't themselves checked against measurements. In 356 oxide cells both constants were a median 2% above those of a method in VASP, whose static constant erred by about 25% against measured oxides. That one was 1.6 to 1.8 times too high for five of nine films with much La or Zr, and only 0.4 to 0.6 of the four highest measured constants, those of Nb₂O₅, SrTa₂O₆, LaLuO₃ and a bismuth borate.", "electronic_dielectric_constant": 2.27, "static_dielectric_constant": 4.94, "mean_born_charges_e": {"B": 2.21, "Mg": 1.99, "O": -1.58, "Si": 3.33}}, "run_times": ["r²SCAN+rVV10 relaxation, perturbation theory with a field and Allen–Feldman sums in our DFT code (96 atoms): 280 s on 16 vCPUs (AMD EPYC)."]}